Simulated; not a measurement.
{"formula": "Li2ZrGeSe4", "space_group": "P2/m", "property": "electric field gradients and quadrupole couplings", "method": {"name": "r²SCAN", "program": "dft", "known_error": "In our tests on 74 crystals, 83 quadrupole couplings of various elements lay typically 10% from the measured ones, and within 25% four times in five, though small ones can be far off."}, "notes": ["The gradients are for atoms at rest. Vzz is the tensor's principal value of largest size. A coupling is the size of eQVzz/h, for the isotope's tabulated quadrupole moment Q (Stone, IAEA, INDC(NDS)-0833, 2021). A site's number counts its element's sites in the structure's order."], "caution": "The crystal's structure or ground state is in some doubt; see the notes after the results.", "structure": {"cell": {"a": 6.702, "b": 3.897, "c": 6.858, "beta": 108.95}, "sites": [["Li", "1a", 0, 0, 0], ["Li", "1f", 0, 0.5, 0.5], ["Zr", "1e", 0.5, 0.5, 0], ["Ge", "1g", 0.5, 0, 0.5], ["Se", "2m", 0.2594, 0, 0.7577], ["Se", "2n", 0.2575, 0.5, 0.2426]], "relaxed_in": "r²SCAN", "starting_structure": "a calculated one from the Alexandria database"}, "values": {"sites": {"Li1": {"Vzz_1e21_V_per_m2": 0.031, "asymmetry": 0.19, "Vzz_axis": "towards a neighbouring Se", "isotope": "7Li", "quadrupole_coupling_size_MHz": 0.03, "highest_NQR_line_MHz": 0.015}, "Li2": {"Vzz_1e21_V_per_m2": -0.034, "asymmetry": 0.18, "Vzz_axis": "towards a neighbouring Se", "isotope": "7Li", "quadrupole_coupling_size_MHz": 0.033, "highest_NQR_line_MHz": 0.017}, "Zr": {"Vzz_1e21_V_per_m2": -5.53, "asymmetry": 0.02, "isotope": "91Zr", "quadrupole_coupling_size_MHz": 23.5, "highest_NQR_line_MHz": 7.06}, "Ge": {"Vzz_1e21_V_per_m2": 1.79, "asymmetry": 0.01, "isotope": "73Ge", "quadrupole_coupling_size_MHz": 8.47, "highest_NQR_line_MHz": 1.41}, "Se1": {"Vzz_1e21_V_per_m2": 4.44, "asymmetry": 0.43}, "Se2": {"Vzz_1e21_V_per_m2": -8.24, "asymmetry": 0.13}}}, "ground_state": {"method": "r²SCAN", "program": "dft", "energy_above_hull_meV_per_atom": 40, "magnetic_order": "none"}, "notes_on_the_results": {"notes": ["The remaining notes are on the crystal's structure and ground state.", "In r²SCAN, a gap as narrow as this crystal's is often half the real one, or less."]}, "run_times": {"this_property": ["r²SCAN single point with electric field gradients (8 atoms, 240 k-points): 11 s on 4 vCPUs (Intel Xeon)."]}}